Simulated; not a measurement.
{"formula": "NaCuSe", "space_group": "P4/nmm", "property": "relaxed structure and formation energy", "method": {"name": "r²SCAN", "program": "dft", "known_error": "On compounds other than oxides and halides in our tests, it missed measured formation enthalpies by 0.06 eV per atom and volumes by 1.6% on average. Its competing phases and elements may have used one too. Put on one zero, their energies agreed within 0.13 meV per atom in nine of ten, but about one magnetic run in fifty ended in another state."}, "notes": ["A learned potential took the relaxation's first steps, and DFT finished it. No distortion of lower symmetry was looked for, except any that an order of spins or orbitals brings, so the crystal may be unstable against one.", "The hull is built from a list of measured and predicted phases of these elements, in the same method. Most of those were relaxed by a learned potential and then loosely by DFT, which in a few left the potential's cell as it was.", "In our tests the cohesive energies of 22 transition metals missed by 0.4 eV per atom on average, and a compound carries its elements' errors in proportion.", "The formation energy is relative to bcc Na, fcc Cu and trigonal Se.", "A real form can lie above another if it is made at high pressure or temperature. DFT can also misrank two forms, as r²SCAN puts rutile above anatase, and hcp Co above bcc.", "r²SCAN puts Cu's and Ag's filled d levels too high, so such a compound's gap is typically 0.6 to 1.1 eV too narrow, and can close."], "caution": "Some of these results are doubtful; see the notes after them.", "values": {"formation_energy_eV_per_atom": -0.72, "energy_above_hull_meV_per_atom": 41, "cohesive_energy_eV_per_atom": 3.22, "band_gap_eV": 0.57, "gap_is_direct": true, "least_direct_gap_eV": 0.57, "density_g_per_cm3": 4.9, "volume_Å3_per_atom": 18.69, "magnetic_order": "none", "dimensions_of_bonding": 3, "is_polar": false, "nearest_neighbours_Å": {"Cu–Se": 2.53, "Na–Se": 2.97}, "neighbours": {"Na": "5 Se (4 at 2.97 and 1 at 3.00 Å) and 4 Cu at 3.07 Å", "Cu": "4 Se at 2.53 Å, 4 Cu at 2.87 Å and 4 Na at 3.07 Å [CuSe₄ tetrahedron]", "Se": "4 Cu at 2.53 Å and 5 Na (4 at 2.97 and 1 at 3.00 Å)"}, "shortest_distances_of_other_pairs_Å": {"Na–Na": 3.62}, "lowest_mixture_of_other_formulas": [{"formula": "Na3Cu4Se4", "space_group": "Pbam", "share_of_atoms": 0.733, "formation_energy_eV_per_atom": -0.692, "structure_is_by_analogy": true}, {"formula": "Na2Se", "space_group": "Fm-3m", "share_of_atoms": 0.2, "formation_energy_eV_per_atom": -1.266, "structure_is_from": "the Materials Project"}, {"formula": "Cu", "share_of_atoms": 0.067}], "energy_above_that_mixture_meV_per_atom": 41}, "measured": ["Measured at an unlisted temperature: a = 4.100 Å and c = 6.820 Å (Zeitschrift für Naturforschung B 33, 370, 1978; COD 7221370). The relaxed volume is 2.2% smaller. In the measured cell, the relaxed fractional coordinates put every atom within 0.08 Å of its measured place.", "Measured: volume 19.11 Å³/atom (diffraction)."], "structure": {"origin_choice": 2, "cell": {"a": 4.053, "c": 6.826}, "sites": [["Na", "2c", 0.25, 0.25, 0.338], ["Cu", "2a", 0.75, 0.25, 0], ["Se", "2c", 0.25, 0.25, 0.7772]], "relaxed_in": "r²SCAN", "before_relaxation": {"source": "a measured one from the Crystallography Open Database", "space_group": "P4/nmm", "origin_choice": 2, "cell": {"a": 4.1, "c": 6.82}, "sites": [["Na", "2c", 0.25, 0.25, 0.349], ["Cu", "2a", 0.75, 0.25, 0], ["Se", "2c", 0.25, 0.25, 0.777]]}}, "notes_on_the_results": {"notes": ["With a gap as narrow as this crystal's, r²SCAN can put the wrong valley lowest, as it does in Ge.", "Through its 5 Se, Na shares edges with 8 Na and 4 Cu, and corners with 4 Na (Na–Se–Na 149°) and 12 Cu. Through its 4 Se, Cu shares edges with 4 Na and 4 Cu, and corners with 12 Na and 4 Cu (Cu–Se–Cu 106°).", "Another structure of this formula, one built by analogy with a form of KCuSe, in space group P6_3/mmc, lies 16 meV per atom below the crystal. That structure has a formation energy of −0.735 eV per atom and 20.0 Å³ per atom, and is listed with 6 atoms in its primitive cell. On its own mesh of k-points, that structure's gap is 0.5 eV in r²SCAN (a full calculation, which looks between those k-points, may find it up to 1 eV narrower, or closed).", "The relaxed crystal is itself among the listed phases, one from the Materials Project, and the Materials Project or the COD lists a sample in its space group.", "No moments survive from a start with parallel spins.", "The band gap is direct, at Γ."]}, "run_times": {"relaxation_and_ground_state": ["r²SCAN single point, 3 runs (6 atoms): from 7 s (96 k-points, spin-polarised) to 12 s (512 k-points) on 4 vCPUs (AMD EPYC), summing to 26 s.", "r²SCAN relaxation (6 atoms, 150 k-points, 5 steps): 9 s on 4 vCPUs (AMD EPYC).", "r²SCAN single point with band energies, 2 runs (6 atoms, 192 k-points): 7 s (bands at 12 k-points) and 10 s (bands at 123 k-points) on 4 vCPUs (AMD EPYC).", "Together these used 3.5 vCPU-minutes."]}}